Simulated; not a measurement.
{"formula": "Mo6Co6C", "space_group": "Fd-3m", "property": "magnetic moments under pressure", "method": {"name": "r²SCAN, from cells of slightly less and more volume with the shape and atoms relaxed, at 0 K", "program": "dft", "known_error": "In our tests of r²SCAN on three strongly magnetic metals, the net moment's fall with pressure was within 12% of the measured one in two of them, but three times too small in YFe₂, and in 29 crystals whose d ln m/d ln V was 1 or more, another meta-GGA found no magnetic order in half, and typically differed by a factor of two in the rest."}, "notes": ["The remaining notes are on the crystal's structure and ground state.", "r²SCAN puts the magnetic metals Cr, Fe and Co too low in energy beside many of their compounds, so one that has been made can seem unstable, most of all where that element is among its competing phases.", "r²SCAN can give a metal moments that are too large, or that the real one lacks, and can choose the wrong order."], "values": {"log_moment_slope_with_log_volume": 1.44, "hydrostatic_bulk_modulus_GPa": 261}, "structure": {"origin_choice": 2, "cell": {"a": 10.887}, "sites": [["Mo", "48f", 0.429, 0.125, 0.125], ["Co", "16c", 0, 0, 0], ["Co", "32e", 0.2051, 0.2051, 0.2051], ["C", "8b", 0.375, 0.375, 0.375]], "relaxed_in": "r²SCAN", "starting_structure": "a calculated one from the Materials Project"}, "ground_state": {"method": "r²SCAN", "program": "dft", "energy_above_hull_meV_per_atom": 33, "magnetic_order": "ferromagnetic"}, "notes_on_the_results": {"notes": ["With 2% less and more volume (steps of 0.02 in ln V), and the shape and atoms relaxed, in the same magnetic order, the pressure changes by +5.44 and −4.99 GPa, which is a bulk modulus of 261 GPa.", "The integral of the spin density's size, which is 0.93 μB per atom, changes by −2.97% when squeezed and by +2.77% when stretched, so d ln m/d ln V is 1.44. The net moment changes by −0.225 and +0.196 μB per formula unit."]}, "run_times": {"this_property": ["r²SCAN relaxation in a fixed cell, 3 runs (26 atoms, 7×7×7 k-mesh, spin-polarised): from 31 s (2 steps) to 57 s (3 steps) on 16 vCPUs (AMD EPYC), summing to 2.1 min."]}}